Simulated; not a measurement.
{"formula": "Cu2CdSnS4", "space_group": "Pmn2_1", "property": "point defect", "of": {"defect": "Sb on Sn's site"}, "method": {"name": "r²SCAN supercell at one k-point, searched from several starting structures in PBEsol, corrected for its size, and set against HSE06's band edges", "program": "VASP 6.6.1, with our DFT code for the band edges and the permittivity, and pydefect 0.10.1 for the correction"}, "notes": ["The remaining notes are on the crystal's structure and ground state.", "r²SCAN puts Cu's and Ag's filled d levels too high, so such a compound's gap is typically 0.6 to 1.1 eV too narrow, and can close."], "caution": "Some of these results are doubtful; see the notes after them.", "values": {"host_band_gap_eV": 1.13, "stable_charges": [1, 0, -1], "transition_levels": [{"charges": "+1/0", "above_valence_band_eV": 0.68, "below_conduction_band_eV": 0.45}, {"charges": "0/-1", "above_valence_band_eV": 0.75, "below_conduction_band_eV": 0.38}], "formation_energy_with_fermi_level_at_valence_band_top_eV": {"+1": 0.31, "0": 0.99, "-1": 1.74}, "formation_energy_with_fermi_level_in_mid_gap_eV": 0.88, "growth_for_these_energies": {"favours_the_defect": "most", "chemical_potentials_from_elements_at_0_K_eV": {"Sb": 0.0, "Sn": -0.43}, "in_equilibrium_with": ["the phases into which the crystal would decompose, in its place", "elemental Sb", "solid CdS from the Materials Project", "solid SnS from the Materials Project", "solid Cu₃SnS₄ from Alexandria", "solid Cu₂CdSn₃S₈ from the Materials Project"]}, "unpaired_electrons": {"+1": 0, "0": 1, "-1": 0}, "capture_of_a_carrier": {"charge_before": 0, "captures": "hole", "zero_phonon_line_eV": 0.68, "relaxation_energy_eV": 0.2, "mean_phonon_energy_meV": 28, "huang_rhys_factor": 7.1, "classical_barrier_to_nonradiative_capture_eV": 0.29, "emission_peak_if_radiative_eV": 0.48, "emission_width_at_300_K_eV": 0.25}}, "structure": {"cell": {"a": 7.853, "b": 6.719, "c": 6.43}, "sites": [["Cu", "4b", 0.2504, 0.1677, 0], ["Cd", "2a", 0, 0.3335, 0.5015], ["Sn", "2a", 0, 0.6737, 0.9994], ["S", "2a", 0, 0.3235, 0.8981], ["S", "2a", 0, 0.6951, 0.3787], ["S", "4b", 0.257, 0.1477, 0.3573]], "relaxed_in": "r²SCAN", "starting_structure": "a guess, made by putting other elements into a known structure and scaling its cell"}, "ground_state": {"method": "r²SCAN", "program": "our DFT code", "energy_above_hull_meV_per_atom": 9, "magnetic_order": "none"}, "notes_on_the_results": {"notes": ["Charges from +1 to −1 were calculated, in a supercell of 64 atoms whose images lie 12.2 Å apart. There, at one mean-value k-point, away from Γ, VASP relaxed eleven defect structures with PBEsol, and then, with r²SCAN, the best at each charge that the defect held. A relaxation stops, often at its first step in the second functional, once it is predicted to gain under 4 meV more in the first or 8 meV in the second, and that gain is counted. One that runs out of steps may have up to 50 meV left. The size correction (after Kumagai and Oba) uses a static permittivity of 10.8 to 11.8 by axis, from our DFT code's perturbation theory with r²SCAN. That functional gives this crystal a direct gap of only 0.33 eV, so the permittivity is a rough one, from a coarse k-mesh that avoids the points of high symmetry.", "Aligned by the mean electrostatic potential, HSE06's valence-band top lies 0.66 eV below r²SCAN's, and its conduction-band bottom 0.13 eV above r²SCAN's, whose gap is 0.34 eV with the supercell's settings. These values leave out spin–orbit coupling, which narrows the ground state's gap by 0.02 eV. Unless it is said below, a deep level stays put while those edges move, so its depth changes by that edge's shift.", "At a charge of +1, it has 4 S at 2.45 Å, where Sn had 4 S at 2.44 Å. At a charge of 0, with one unpaired electron and 65% of the atoms' spin on four S and one Sb, it has 4 S at 2.53 to 2.58 Å, where Sn had 4 S at 2.44 Å. At a charge of −1, it has 3 S at 2.51 Å, where Sn had 4 S at 2.44 Å (of which 1 S is now 3.13 Å away), and one S atom has moved 0.9 Å away from the defect's site.", "These energies put the crystal 9 meV per atom above its competing phases of other formulas, which is within the functional's error, so it is taken as level with them, which narrows the chemical potentials' range or fixes them.", "At a charge of 0 the defect can capture a hole from the valence-band top, which frees 0.68 eV. The atoms then move, by 1.6 amu^½ Å in mass-weighted distance, and give 0.20 eV to phonons, so the emission peaks at 0.48 eV. Of that relaxation, 0.02 eV is the correction for the cell's size, mostly for the ions' polarisation beyond it. The motion and its forces are only those within the cell. By the forces that set off that motion, the phonons' mean energy is 28 meV, and so the Huang–Rhys factor is 7.1. That makes the band 0.18 eV wide at half its height in the cold, and 0.25 eV at 300 K. The two states' parabolas cross 0.29 eV up, which is the classical barrier to capture without light. Any error in HSE06's gap passes into these energies. Stiff modes rule the phonons' mean energy, so the Huang–Rhys factor is a lower bound. In our tests in GaN, this method's emission peaks were 0.15 to 0.9 eV too low.", "Not every starting structure settled in the search for a distortion that traps an electron at a charge of +1, so a lower state at a charge of 0 may have been missed.", "These further numbers aren't settled. At a charge of 0 the search for a trapped electron found one that is bound by 0.55 eV, but its level reached the gap's other edge, where this method can't follow it. The distortion that traps the electron costs 0.13 eV, so that its light would peak at 0.45 eV.", "The depth of the level (0/−1) is nearly all the valence-band top's move to HSE06's and the size correction, so it may in truth be shallow. The charge 0 is stable by only 0.03 eV, which is within this method's error, so it may not be stable at all. Only the nearest neighbours are listed, so longer bonds may be left out.", "Another form of this crystal is 3 meV per atom lower, so this one may be unstable to a distortion that this supercell can't hold."], "on_the_method": {"known_error": "Twenty donors' levels were 0.15 eV from measured ones on average, but the seven deeper than 0.1 eV were 0.4 off and the worst 1.4; formation energies were 0.5 eV off for Schottky and Frenkel pairs, nearly all in halides, and a like calculation of neutral oxygen vacancies was 0.8 eV off."}}, "run_times": {"this_property": ["Our DFT code, r²SCAN single point (16 atoms, 36 k-points): 21 s on 4 vCPUs (Intel Xeon).", "Our DFT code, HSE06 single point with band energies (16 atoms, 54 k-points, bands at 1 k-point): 5.2 min on 16 vCPUs (Intel Xeon).", "Our DFT code, r²SCAN single point with band energies (16 atoms, 64 k-points, bands at 4 k-points): 25 s on 4 vCPUs (Intel Xeon).", "Our DFT code, r²SCAN DFPT permittivity and Born charges with their ground state (16 atoms, 36 k-points): 6.5 min on 16 vCPUs (Intel Xeon).", "Our DFT code, r²SCAN DFPT Γ-point phonons with their ground state (16 atoms, 36 k-points): 57 min on 16 vCPUs (Intel Xeon).", "pydefect, finite-size charge corrections, 18 runs: 2 to 3 s each on 4 vCPUs, summing to 37 s.", "Its runs, timed or not, include those on the perfect crystal, and any on an element, but not those behind its hull of competing phases."]}}